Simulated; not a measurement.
{"formula": "V3O4F2", "space_group": "P-1", "property": "effective masses", "method": {"name": "r²SCAN+U without spin–orbit coupling or phonons, as the bare bands' conductivity masses, averaged over each edge's carriers at 300 K", "program": "The DFT code and BoltzTraP2 26.3.1"}, "notes": ["A carrier's mass is the harmonic mean over directions.", "The distance to the next band is the least at one k-point, among the states within 0.1 eV of the edge.", "A density-of-states mass is that of one band with both spins which would hold as many carriers.", "The moments are held in their order, which a real crystal may have lost at 300 K. Another order, even of nearly the same energy, can halve or double a heavy mass.", "These masses can depend strongly on the U, and with the same U two codes differed by a quarter in one of our tests. Real carriers in such a crystal may hop as small polarons, which are left out.", "Coordinates of k are in the reciprocal axes of the conventional cell.", "The remaining notes are on the crystal's structure and ground state.", "In our tests on oxides, the gap in r²SCAN with a U missed measured ones by 0.5 eV on average, and was about as often too wide as too narrow.", "r²SCAN+U can choose the wrong magnetic order, or give one to a crystal that really has none."], "caution": "Some of these results are doubtful; see the notes after them.", "values": {"electron_mass_mₑ": 2.9, "electron_masses_by_direction_mₑ": {"at 8° from c": 1.5, "at 15° from [1−10]": 4.4, "at 22° from [110]": 7.0}, "electron_density_of_states_mass_mₑ": 3.4, "effective_density_of_conduction_states_at_300_K_per_cm3": 1.6e+20, "conduction_bottom_at": "near k = (0.48, 0.35, −0.11)", "distance_to_the_next_conduction_band_of_its_spin_eV": 0.05, "distance_to_the_conduction_bottom_of_the_other_spin_eV": 1.3, "hole_mass_mₑ": 3.9, "hole_masses_by_direction_mₑ": {"at 9° from [101]": 2.4, "at 17° from [10−1]": 4.2, "at 10° from the normal to the ac plane": 7.6}, "hole_density_of_states_mass_mₑ": 3.5, "effective_density_of_valence_states_at_300_K_per_cm3": 1.7e+20, "valence_top_at": "near k = (0.11, 0.55, 0.34)", "distance_to_the_next_valence_band_of_its_spin_eV": 0.01, "distance_to_the_valence_top_of_the_other_spin_eV": 2.25}, "structure": {"cell": {"a": 5.508, "b": 5.517, "c": 6.975, "alpha": 73.51, "beta": 73.53, "gamma": 75.98}, "sites": [["V", "1a", 0, 0, 0], ["V", "1b", 0, 0, 0.5], ["V", "2i", 0.3295, 0.3288, 0.1703], ["V", "2i", 0.3799, 0.2887, 0.6653], ["O", "2i", 0.1055, 0.104, 0.6996], ["O", "2i", 0.2353, 0.2347, 0.9632], ["O", "2i", 0.3624, 0.9707, 0.3324], ["O", "2i", 0.4313, 0.4378, 0.3716], ["F", "2i", 0.0364, 0.6346, 0.6695], ["F", "2i", 0.3039, 0.6966, 0.0002]], "relaxed_in": "r²SCAN+U (U = 1 eV on V)", "starting_structure": "a calculated one from the Materials Project"}, "ground_state": {"method": "r²SCAN+U", "program": "dft", "energy_above_hull_meV_per_atom": 26, "magnetic_order": "ferromagnetic"}, "notes_on_the_results": {"notes": ["HSE06 puts the conduction bottom at zone-boundary point k = (0, 0.5, 0), so the electrons' masses may differ from these.", "The gap of these bands, 0.43 eV, is well under HSE06's, 1.74, but HSE06 can overstate the gaps of such compounds, so either may be the nearer.", "The real crystal may be a metal, without these band edges.", "The remaining notes are on the crystal's structure and ground state.", "Another structure of this formula, one from the Materials Project in space group Pmn2_1, lies 25 meV per atom below the crystal."], "on_the_method": {"known_error": "We have no test on magnets or on bands as narrow as its holes', whose masses depend strongly on the functional and the U, and whose real carriers often hop as small polarons."}}, "run_times": {"this_property": ["r²SCAN+U single point with band energies, 6 runs (18 atoms, 288 k-points, spin-polarised): from 34 s (bands at 136 k-points) to 71 s (bands at 320 k-points) on 16 vCPUs (Intel Xeon), summing to 5.1 min.", "BoltzTraP2, band interpolation and Boltzmann transport (18 atoms, 8 bands, 649 irreducible k-points): 13 s on 4 vCPUs (AMD EPYC).", "Together these used 82 vCPU-minutes."]}}